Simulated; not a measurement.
{"formula": "TaSe2", "space_group": "R3m", "property": "a calculation that gave no result", "of": {"calculation": "a search for hops in a learned potential", "settings": {"ion": "Se", "by": "interstitial"}}, "method": {"name": "a search for hops in a learned potential, for the crystal as relaxed in r²SCAN+rVV10", "program": "UPET 0.3.1, and the DFT code"}, "notes": ["The remaining notes are on the crystal's structure and ground state.", "The magnetic orders were compared without spin–orbit coupling, which is strong on Ta, and can change which is lowest.", "r²SCAN+rVV10 can choose the wrong magnetic order, or give one to a crystal that really has none."], "caution": "The crystal's structure or ground state is in some doubt; see the notes after the results.", "structure": {"cell": {"a": 3.451, "c": 19.483}, "sites": [["Ta", "3a", 0, 0, 0], ["Se", "3a", 0, 0, 0.2479], ["Se", "3a", 0, 0, 0.419]], "relaxed_in": "r²SCAN+rVV10", "starting_structure": "a calculated one from the Materials Project"}, "ground_state": {"method": "r²SCAN+rVV10", "program": "dft", "energy_above_hull_meV_per_atom": 0, "magnetic_order": "antiferromagnetic"}, "notes_on_the_results": {"notes": ["No barrier is given for interstitial Se, since the learned potential PET-OMat lets the extra Se bond to another, as a neutral atom would and an ion wouldn't, so it may have missed the ion's own hops. So DFT had no sound path to calculate. The search ran in the learned potential PET-OMat, in a supercell of 48 atoms that repeats every 9.7 Å, with the crystal's lattice held. The interstitial and its saddles were then relaxed again in a cell of 288 atoms (19.4 Å), whose energies are given. The potential has no notion of charge. The interstitial can rest in several forms. Form A is at (0.00, 0.00, 0.86), with 1 Ta at 2.67 Å and 3 Se at 2.54 Å. Form B, which is 0.11 eV higher, is a pair of Se atoms 2.32 Å apart that share one Se2 site. Form C, which is 0.41 eV higher, is at (0.01, 0.50, 0.17), with 3 Ta at 3.46 to 4.04 Å, 3 Se at 2.38 to 2.53 Å and 4 more Se at 3.18 to 3.31 Å. Form D, which is 0.40 eV higher, is at (0.21, 0.60, 0.83), with 1 Ta at 3.31 Å, 2 Se at 2.33 to 2.51 Å and 2 more Se at 2.80 to 2.84 Å. Energies are counted from the interstitial's lowest form. The interstitial's lowest hops are one from form A to form A, in which 2 atoms move together, by 2.26 and 2.25 Å, with its saddle at 0.37 eV; one from form A to form C, in which 2 atoms move together, by 2.25 and 2.25 Å, at 0.41 eV; one from form C to form C, in which 2 atoms move together, by 3.35 and 2.25 Å, at 0.41 eV; one from form B to form B, in which the interstitial only turns in place, 2 atoms moving by 1.49 and 0.83 Å, at 0.48 eV; one from form D to form C, of 1.37 Å, at 0.51 eV. Of 40 candidate hops, 17 were followed to a saddle, and 6 of those proved to be several hops in a row. As the potential relaxes them, without DFT, the hops that it followed to a saddle cross the crystal in the ab plane at 0.37 eV. That figure doesn't count as a value. Every barrier, place, length and energy here, but the perfect crystal's, comes from structures that the learned potential relaxed and DFT didn't. In the supercell the potential has 0.49 eV for the saddle that limits its own easiest path, and on the same structures, with no atom moved, a second potential, MACE-MPA-0, has 0.26 eV.", "The remaining notes are on the crystal's structure and ground state.", "In its magnetic order, a distortion shifts atoms by up to 0.01 Å, which is averaged out in the structure that is given.", "Calculated moments can open a gap as narrow as this crystal's in one that is really a metal, as r²SCAN's do in TaSe₂, though a real gap may also be wider."]}, "run_times": {"this_calculation": ["The learned potential PET-OMat, relaxations and nudged elastic bands for an interstitial's hops, then single points of the smaller cell in MACE-MPA-0 (49 atoms, at least 17 paths, minima and saddles relaxed again with 289 atoms): 22 min on 16 vCPUs (Intel Xeon)."]}}